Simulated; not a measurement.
{"formula": "MnV3O8", "space_group": "Cm", "property": "phonon spectrum", "method": {"name": "harmonic phonons by finite displacements in r²SCAN+U", "program": "The DFT code for the forces and phonopy 4.13 for the interpolation, with our own scripts for the force constants and sums", "known_error": "In our tests on crystals that r²SCAN makes magnetic metals, the highest optical frequency at Γ, without any longitudinal shift, was typically 4% from the measured one and at worst 19% (12 crystals), but it gave a stable ferromagnet (hcp Co) a large imaginary mode in two programs."}, "notes": ["The force constants are from frozen waves at 6 distinct wavevectors, on a superlattice that is at least 7 Å across.", "The electrons are smeared by 0.15 eV, which weakens any anomaly that comes from the Fermi surface.", "The sums over the modes are given whether or not the crystal survives to each temperature, and leave out anharmonicity, thermal expansion, the electrons' part and the spins' part.", "The k-points can move a metal's low modes far: in our tests a denser mesh raised one by half in one metal, and made a large imaginary one real in another.", "An instability that the Fermi surface causes between the calculated wavevectors could be missed, as could a weak one to a uniform strain.", "The Debye temperature is that of a Debye spectrum with the same mean frequency, and can lie far from the usual one, which rests on the sound waves.", "Wavevectors q are in the reciprocal axes of the conventional cell.", "The remaining notes are on the crystal's structure and ground state.", "r²SCAN+U can choose the wrong magnetic order, or give one to a crystal that really has none."], "caution": "Some of these results are doubtful; see the notes after them.", "values": {"has_imaginary_modes": false, "highest_frequency_cm-1": 970, "optical_frequencies_at_gamma_cm-1": [124, 135, 163, 173, 194, 202, 224, 241, 251, 257, 272, 285, 287, 294, 311, 342, 354, 373, 396, 415, 432, 453, 477, 478, 491, 509, 518, 639, 653, 682, 785, 825, 961], "frequencies_at_zone_boundary_cm-1": {"q = (0, 0, 1/2)": [66, 66, 113, 121, 132, 156, 168, 177, 209, 210, 229, 244, 259, 266, 269, 293, 311, 342, 342, 359, 380, 410, 434, 447, 451, 473, 476, 488, 511, 513, 641, 653, 682, 782, 824, 970], "q = (1, 0, 0)": [77, 103, 118, 118, 174, 190, 195, 204, 213, 224, 230, 237, 246, 249, 275, 290, 293, 306, 327, 343, 343, 360, 414, 447, 469, 475, 489, 495, 512, 559, 639, 648, 683, 796, 813, 957], "q = (1, 0, 1/2)": [99, 101, 115, 132, 133, 160, 177, 200, 215, 226, 237, 257, 262, 266, 271, 299, 313, 313, 327, 334, 342, 352, 414, 437, 469, 474, 492, 496, 513, 565, 640, 652, 682, 771, 826, 968], "q = (1/2, 1/2, 0)": [100, 115, 138, 147, 160, 187, 191, 203, 226, 237, 251, 269, 280, 292, 308, 324, 339, 364, 369, 374, 384, 390, 398, 422, 458, 473, 489, 520, 570, 578, 622, 657, 695, 793, 814, 954], "q = (1/2, 1/2, 1/2)": [102, 130, 132, 135, 155, 174, 185, 198, 236, 254, 263, 271, 279, 299, 312, 322, 344, 354, 373, 375, 382, 395, 398, 425, 465, 467, 490, 516, 568, 578, 625, 658, 693, 778, 822, 961]}, "dispersion_cm-1": {"(ζ, 0, 0)": {"ζ = 0": [0, 0, 0, 124, 135, 163, 173, 194, 202, 224, 241, 251, 257, 272, 285, 287, 294, 311, 342, 354, 373, 396, 415, 432, 453, 477, 478, 491, 509, 518, 639, 653, 682, 785, 825, 961], "ζ = 1/2*": [49, 53, 109, 122, 142, 176, 183, 195, 207, 226, 238, 239, 253, 266, 279, 288, 294, 308, 338, 348, 349, 390, 410, 437, 463, 476, 481, 501, 511, 537, 639, 650, 683, 789, 821, 959], "ζ = 1": [77, 103, 118, 118, 174, 190, 195, 204, 213, 224, 230, 237, 246, 249, 275, 290, 293, 306, 327, 343, 343, 360, 414, 447, 469, 475, 489, 495, 512, 559, 639, 648, 683, 796, 813, 957]}, "(0, ζ, 0)": {"ζ = 0": [0, 0, 0, 124, 135, 163, 173, 194, 202, 224, 241, 251, 257, 272, 285, 287, 294, 311, 342, 354, 373, 396, 415, 432, 453, 477, 478, 491, 509, 518, 639, 653, 682, 785, 825, 961], "ζ = 1/2*": [99, 113, 139, 153, 167, 181, 196, 205, 225, 228, 245, 266, 284, 292, 309, 317, 344, 366, 374, 380, 384, 387, 399, 419, 457, 463, 492, 524, 571, 577, 627, 657, 691, 793, 814, 954], "ζ = 1": [77, 103, 118, 118, 174, 190, 195, 204, 213, 224, 230, 237, 246, 249, 275, 290, 293, 306, 327, 343, 343, 360, 414, 447, 469, 475, 489, 495, 512, 559, 639, 648, 683, 796, 813, 957]}, "(0, 0, ζ)": {"ζ = 0": [0, 0, 0, 124, 135, 163, 173, 194, 202, 224, 241, 251, 257, 272, 285, 287, 294, 311, 342, 354, 373, 396, 415, 432, 453, 477, 478, 491, 509, 518, 639, 653, 682, 785, 825, 961], "ζ = 1/4*": [43, 43, 94, 120, 127, 147, 174, 185, 207, 228, 234, 247, 263, 267, 275, 294, 298, 339, 349, 352, 366, 401, 425, 437, 452, 477, 477, 490, 510, 516, 640, 653, 682, 783, 825, 965], "ζ = 1/2": [66, 66, 113, 121, 132, 156, 168, 177, 209, 210, 229, 244, 259, 266, 269, 293, 311, 342, 342, 359, 380, 410, 434, 447, 451, 473, 476, 488, 511, 513, 641, 653, 682, 782, 824, 970]}}, "density_of_states": {"bin_width_cm-1": 50, "percent_of_modes": [0, 3, 8, 9, 10, 11, 10, 10, 6, 8, 5, 3, 3, 5, 0, 3, 3, 0, 0, 3]}, "mean_frequency_cm-1": 384, "mean_frequency_by_element_cm-1": {"Mn": 258, "V": 327, "O": 421}, "debye_temperature_of_the_mean_frequency_K": 736, "widest_gap_cm-1": 127, "branch_groups": [{"branches": 32, "range_cm-1": [0, 659], "kinetic_energy_percent": {"O": 65, "V": 26}}, {"branches": 1, "range_cm-1": [670, 699], "kinetic_energy_percent": {"O": 93}}, {"branches": 1, "range_cm-1": [771, 796], "kinetic_energy_percent": {"O": 81, "V": 19}}, {"branches": 1, "range_cm-1": [812, 827], "kinetic_energy_percent": {"O": 81, "V": 19}}, {"branches": 1, "range_cm-1": [954, 970], "kinetic_energy_percent": {"O": 76, "V": 24}}], "zero_point_energy_meV_per_atom": 71.4, "vibrational_free_energy_meV_per_atom": {"50 K": 71, "100 K": 70, "200 K": 63, "298 K": 48, "600 K": -31, "1000 K": -191}, "vibrational_entropy_J_per_K_mol_atoms": {"50 K": 0.7, "100 K": 3.5, "200 K": 10.8, "298 K": 17.4, "600 K": 32.1, "1000 K": 44.2}, "isochoric_heat_capacity_J_per_K_mol_atoms": {"50 K": 1.9, "100 K": 6.7, "200 K": 14.5, "298 K": 18.6, "600 K": 22.9, "1000 K": 24.2}, "isochoric_specific_heat_at_298_K_J_per_g_K": 0.664, "mean_on_site_force_constant_N_per_m": {"Mn": 271, "V": 439, "O": 209}, "rms_displacement_along_one_axis_at_298_K_Å": null, "rms_displacement_along_one_axis_at_0_K_Å": null, "rms_displacement_by_axis_at_298_K_Å": null}, "structure": {"cell": {"a": 11.831, "b": 3.731, "c": 6.534, "beta": 106.17}, "sites": [["Mn", "2a", 0, 0, 0], ["V", "2a", 0.1096, 0, 0.5815], ["V", "2a", 0.3046, 0, 0.0116], ["V", "2a", 0.4094, 0, 0.5826], ["O", "2a", 0.0843, 0, 0.326], ["O", "2a", 0.1566, 0, 0.9528], ["O", "2a", 0.2654, 0, 0.6761], ["O", "2a", 0.3498, 0, 0.3192], ["O", "2a", 0.4662, 0, 0.9521], ["O", "2a", 0.5779, 0, 0.615], ["O", "2a", 0.839, 0, 0.0175], ["O", "2a", 0.9507, 0, 0.6398]], "relaxed_in": "r²SCAN+U (U = 1.7 eV on Mn and 1 eV on V)", "starting_structure": "a calculated one from the Alexandria database"}, "ground_state": {"method": "r²SCAN+U", "program": "dft", "energy_above_hull_meV_per_atom": 47, "magnetic_order": "ferromagnetic", "kind_of_order_is_decided_in_this_method": false}, "notes_on_the_results": {"notes": ["No mode is imaginary at the wavevectors that were calculated. Between them the interpolation dips to 10i cm⁻¹ in a few modes, which is probably its own error.", "The zone's boundary is listed only where a wave doubles the cell. The softest mode there has 48% of its kinetic energy on V, 33% on O and 19% on Mn, and moves the atoms mostly along a.", "The displacements are unsettled and may be far off, and the sums at 50 to 200 K are less sure than the rest, since they rest on the longest waves, which the interpolation makes too soft.", "It's calculated as a metal, without LO–TO splitting, so if the real crystal has a gap, the top of each band of modes may be too low.", "The forces are those of its calculated ferromagnetic order at 0 K.", "The dispersion's lines are in the reciprocal axes of the conventional cell, and run from Γ up to the wave that doubles the primitive cell. A point with * is interpolated, which is least sure for the lowest branches, and can make a real mode imaginary. On a superlattice under 10 Å across, a low mode with * can be off by half or more, as one was in our test of HfVGe. Here the interpolation may well make the lowest modes too soft.", "The remaining notes are on the crystal's structure and ground state.", "The magnetic order is undecided, since the lowest states are too close to rank with confidence.", "The crystal comes out as a metal with its U, which suits insulators: a U favours moments, and an order of charges or orbitals that would open a gap can be missed."]}, "run_times": {"this_property": ["r²SCAN+U single point, 193 runs (spin-polarised): from 27 s (12 atoms, 512 k-points) to 6.1 min (24 atoms, 256 k-points) on 16 vCPUs, summing to 5.2 h.", "phonopy, phonon spectrum and thermal properties from given force constants (12 atoms): 4 s on 4 vCPUs (Intel Xeon).", "phonopy, phonon density of states from given force constants (12 atoms): 2 s on 4 vCPUs (Intel Xeon).", "phonopy, phonon dispersion from given force constants (12 atoms): 1 s on 4 vCPUs (Intel Xeon).", "Together these used 84 vCPU-hours."]}}